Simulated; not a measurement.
{"formula": "Sr(NO3)2", "space_group": "Pa-3", "property": "the electronic and static permittivities, Born charges and optical vibrations at Γ", "method": {"name": "a repeat of the dielectric response, starting from the crystal as relaxed in r²SCAN", "program": "VASP 6.6.1", "run_in": "r²SCAN", "the_first_calculation_was_run_in": "r²SCAN", "as_run": ["VASP calculated the response to a field from finite fields, and the vibrations at Γ from displacements in r²SCAN, for the crystal as our DFT code relaxed it."], "by_quantity": ["birefringence: r²SCAN, of the electrons alone, at long wavelengths; in size", "refractive index: r²SCAN, of the electrons alone, at long wavelengths"], "the_first_calculation_in_general": "Perturbation theory gives the electronic permittivity and, except in most magnets, the Born charges. Where it can't take the ground state's functional, another stands in. Harmonic vibrations give the ions' part. Against measurements, r²SCAN's electronic permittivity was typically 5% off (HSE06's 2%), at worst 31% high or 66% low, and the top frequency 3%. Across 120 crystals, r²SCAN's static permittivity was typically 4% off below 20, and 21% above. Our DFT code gives the electrons' response and force constants. A repeat uses VASP. Our own scripts take slopes where runs give only forces or Berry phases, impose symmetry and sum rules, find the modes, and apply Gonze and Lee's formulas.", "caveats": ["VASP's response to a field is on a fixed k-mesh, and unlike our DFT code's has no test of its own error."]}, "notes": ["VASP calculated the response to a field from finite fields, and the vibrations at Γ from displacements in r²SCAN, for the crystal as our DFT code relaxed it.", "VASP's response to a field is on a fixed k-mesh, and unlike our DFT code's has no test of its own error. We set its finite fields up to 2.5 times as strong as those from which VASP warns of tunnelling."], "values": {"electronic_permittivity": 2.47, "static_permittivity": 5.7, "refractive_index": 1.571, "birefringence": 0, "lowest_optical_vibration_at_Γ_in_cm⁻¹": 62, "highest_vibration_at_Γ_without_the_longitudinal_shift_in_cm⁻¹": 1458, "highest_vibration_at_Γ_with_the_longitudinal_shift_in_cm⁻¹": 1478}, "structure": {"cell": {"a": 7.768}, "sites": [["Sr", "4a", 0, 0, 0], ["N", "8c", 0.3411, 0.3411, 0.3411], ["O", "24d", 0.0275, 0.7298, 0.7805]], "relaxed_in": "r²SCAN", "starting_structure": "a measured one from the Crystallography Open Database"}, "notes_on_the_results": {"notes": ["Electronic permittivity ε∞, with the ions held: 2.47. Well below the gap and above the vibrations, the mean gives a refractive index of 1.571.", "Born charges in e, as means over directions: Sr +2.49 (principal values +2.09, +2.68 and +2.68), N +1.95 (principal values +0.22, +2.82 and +2.82), O −1.07 (principal values −1.87, −0.99 and −0.34).", "Static permittivity, with the ions free and the cell held: 5.67. Of the 3.20 that the ions add to the mean, 1.37 comes from the vibration at 161 cm⁻¹ (kinetic energy 51% O, 36% Sr and 13% N) and 0.98 from that at 113 cm⁻¹ (52% O, 35% Sr and 13% N). The lowest vibration that adds 0.1 or more is at 62 cm⁻¹ (50% O and 40% Sr), and adds 0.15. The polar vibrations' mean frequency, weighted by what each adds and taken over inverse squares, is 128 cm⁻¹.", "Optical vibrations at Γ, without the longitudinal shift, run from 62 to 1458 cm⁻¹, and number 105. The lowest one's kinetic energy is 50% O and 40% Sr, and the highest one's 71% N and 29% O. With the field that a long polar wave brings, the highest frequency in any direction is 1478 cm⁻¹."]}, "run_times": {"this_calculation": ["VASP, r²SCAN finite-field permittivity and Born charges with their ground state (36 atoms, 3×3×3 k-mesh): 2.2 h on 16 vCPUs (AMD EPYC).", "VASP, r²SCAN forces in one displaced cell for Γ phonons, 9 runs (36 atoms, 3×3×3 k-mesh): 4.0 to 7.7 min each on 16 vCPUs, summing to 57 min.", "Together these used 51 vCPU-hours."]}}